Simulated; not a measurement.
{"formula": "La6RuAu2", "space_group": "P2_1/c", "property": "orbital make-up of the electronic states", "method": {"name": "r²SCAN, with Löwdin's projections of the states", "program": "our DFT code", "known_error": "In our tests on 61 crystals, our DFT code and VASP agreed within 0.05 eV on a centre and 1 point on a share nine times in ten, but another choice of orbitals often changes a share by 10 to 60% of itself, and typically moves a centre by 0.1 eV, or by 0.3 for an early metal's d and 0.7 for a metal's p."}, "notes": ["Our DFT code projects the states on free atoms' orbitals, made orthogonal by Löwdin's method, and our own script averages over energy, so counts and shares are approximate.", "A shell's centre is the mean energy of the middle 80% of its filled states, over all its element's atoms, and its marks are the means around their 10% and 90% points. Its count includes its share of the bonds, so a formally empty shell has one too.", "Energies are from the Fermi level, and states are counted down to −12 eV, or −17 for La 5d. A shell may have gaps between its marks, so its centre is a mean and needn't be a level. Weight in a distant band can pull a mark far out, and the centre too.", "Densities of states are of both spins, and are converged to about 5%, except beside narrow peaks and in dips. Those at the Fermi level are averaged over about 0.1 eV, so beside a steep edge they take in its tail.", "The rest of the states lies in shells that aren't named, such as most elements' outer s, or in no orbital, as between the atoms. Most metals' empty p shells aren't projected on, so their neighbours' counts and shares take in part of that weight.", "The d shell of La is wide enough to take in part of the neighbours' states, so its weight in the filled states and at the Fermi level can be too high.", "The f shell of La is empty in the free atom, so its count is mixed in from other states, and its weight in the filled states and at the Fermi level depends much on the projection.", "These states are calculated without spin–orbit coupling, which would split Au 5d."], "values": {"filled_shells": {"La 5d": {"electrons_per_atom": 2.2, "centre_eV": -1.5, "lower_mark_eV": -4.3, "upper_mark_eV": -0.2}, "La 4f": {"electrons_per_atom": 0.1, "centre_eV": -1.69, "lower_mark_eV": -4.5, "upper_mark_eV": -0.1}, "Ru 4d": {"electrons_per_atom": 7.4, "centre_eV": -2.46, "lower_mark_eV": -2.7, "upper_mark_eV": -1.8}, "Au 5d": {"electrons_per_atom": 9.5, "centre_eV": -5.05, "lower_mark_eV": -5.2, "upper_mark_eV": -4.9}}, "states_at_the_fermi_level_per_eV_per_atom": 0.99, "mean_states_per_eV_per_atom_in_ranges_from_the_fermi_level": {"−1.5 to 0 eV": 0.83, "−0.3 to 0 eV": 1.06, "0 to 0.3 eV": 0.99, "0 to 1.5 eV": 1.45}, "shares_at_the_fermi_level_percent": {"La 5d": 71, "La 4f": 7, "Ru 4d": 3, "Au 5d": 1, "the rest": 17}, "states_at_the_fermi_level_per_eV_per_atom_of_its_element": {"La 5d": 1.06, "La 4f": 0.11, "Ru 4d": 0.3, "Au 5d": 0.054}}, "structure": {"cell": {"a": 7.154, "b": 7.592, "c": 12.45, "beta": 120.77}, "sites": [["La", "4e", 0.1103, 0.0356, 0.2501], ["La", "4e", 0.248, 0.6892, 0.0699], ["La", "4e", 0.3682, 0.1931, 0.0606], ["Ru", "2a", 0, 0, 0], ["Au", "4e", 0.3201, 0.099, 0.7707]], "relaxed_in": "r²SCAN", "starting_structure": "a calculated one from the Alexandria database"}, "ground_state": {"method": "r²SCAN", "program": "our DFT code", "energy_above_hull_meV_per_atom": 41, "magnetic_order": "none"}, "notes_on_the_results": {"notes": ["Within 1.5 eV of the Fermi level the density of states, per eV and atom and averaged over about 0.1 eV, is highest (1.90) at the upper end of that range. Within 1.5 eV of the Fermi level it is lowest (0.62) at −1.10 eV."]}, "run_times": {"this_property": ["Our DFT code, r²SCAN single point with density of states (18 atoms, 100 k-points, 486-point k-mesh for the density of states): 1.9 min on 16 vCPUs (AMD EPYC)."]}}